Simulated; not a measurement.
{"property": "adsorption energy beyond DFT", "adsorbate": "SiH3(NMe2)", "adsorbate_name": "(dimethylamino)silane", "adsorbate_formula": "C2H9NSi", "surface": "bare W(110)", "series": ["Adsorption of the dimethylaminosilanes on bare W(110), changing the number of amino groups", "Adsorption of the monoaminosilanes on bare W(110), changing the amino group", "Adsorption of SiH3(NMe2) on the close-packed faces of bare metals, changing the metal", "Adsorption of SiH3(NMe2) on the metals, nitrides and oxides that meet in selective deposition, changing the surface"], "definition": "The energy of the slab with one adsorbate, less those of the relaxed clean slab and the free adsorbate, so that a negative one means binding. It has no zero-point, thermal or spin–orbit term.", "slab": "The slab was cut from the bulk crystal, with 4 atomic layers. The lowest 2 are held at the bulk's places. Its cell has 64 W, and one adsorbate on one side, which is 0.88 per nm².", "structures": "A value beyond DFT is from single points on r²SCAN+rVV10's lattice and structures, and not at its own minimum. The structure with the adsorbate is the lowest found in which it stays whole, from poses that learned potentials proposed. Its Si is bonded to 2 W of the surface; 2 of its H are each bonded to 1 W of the surface; its N is bonded to 1 W of the surface.", "methods": {"RPA": "Exact exchange and the RPA's correlation on PBEsol's orbitals, with PAW, cutoffs of 570 eV for the orbitals and 200 eV for the response, and the DFT code's own corrections for that cutoff and for the mesh. It takes the whole slab, without spin, in a cell 24 Å high, with a shifted 2×2 mesh, and the free adsorbate in a box. The slab has Fermi–Dirac smearing of 0.1 eV.", "the functionals": "Plane-wave PAW DFT, with a dipole correction and Gaussian smearing of 0.2 eV, extrapolated to none. r²SCAN+rVV10 relaxed the slabs at a cutoff of 570 eV with a Γ-centred 3×3 mesh. rev-vdW-DF2 and vdW-DF2 each relaxed the lowest structure and its references again, with no search of its own (so a looser form may be lower in it) and with the slab scaled to its own lattice, at 510 eV (570 for vdW-DF2). The free adsorbate is in a box, at Γ with 0.01 eV of smearing, relaxed from a conformer that the learned potential OrbMol chose. The DFT code's cutoffs are the middle of a smooth edge, and its single points have its search for lower electronic states. The slab's runs have no spin."}, "known_errors": {"beyond DFT": "This sort of face and adsorbate is unchecked against measurements. Against 16 measured energies of NH₃ and small organic molecules on Cu, Ag, Au and Pt, RPA erred by 0.12 eV (18%) on average, and missed our marks for changes between like cases; r²SCAN+rVV10 erred by 0.22 eV (31%) in the same cases. In tests of convergence alone, a finer mesh or a higher response cutoff moved the RPA by 0.01 eV (1%) on average.", "the functionals": "Against 16 measured energies of NH₃ and small organic molecules on Cu, Ag, Au and Pt, r²SCAN+rVV10 failed our check. It missed them by 0.22 eV on average (31% of their mean), always binding too strongly, and changes between like cases by 0.22 eV (42%). The other methods' errors in the energies were 11% in rev-vdW-DF2, 34% in vdW-DF2 and 55% in RPBE (4 cases). None of those adsorbates had Si. Against the RPA on its own structures, on Cu, Ru, Mo and TiN, r²SCAN+rVV10 bound molecules more strongly by 0.42 eV on average (44%, in 38 cases), and atoms and radicals by 0.45 eV (12%, in 17). rev-vdW-DF2 did so by 21% and 13%. In 70 random cases, two searches that were at least as thorough as this one differed by over 0.05 eV in five (by up to 1.2 eV, or about 50%), and in a sixth only one of them found a minimum with the molecule whole. So a lower structure is missed in a few per cent or more. In 25 cases, 1.3 to 2 times the area moved the energy by 0.02 eV on average (1%), and 0.19 at most. On ten metallic faces two more held layers moved CO's and O's energies by 0.06 eV on average (2%), and by 0.13 at most."}, "doubts": ["Some of these results are doubtful; see the notes after them."], "adsorption_energy_eV": {"RPA": -3.18, "r²SCAN+rVV10": -3.74, "rev-vdW-DF2": -3.28, "vdW-DF2": -1.93}, "agreement": "All the methods agree on the sign.", "structure": {"about": "In Å, from the slab's nearest atom, with z along the outward normal.", "cell_ang": [[10.951, 0.0, 0.0], [-3.65, 10.325, 0.0], [0.0, 0.0, 28.0]], "adsorbate": ["Si 1.13 1.16 1.96", "H 0.07 -0.19 1.80", "H 2.05 2.60 1.80", "H 0.58 1.55 3.29", "C 3.70 0.79 3.08", "N 2.61 0.11 2.35", "C 2.32 -1.14 3.08", "H 4.60 0.18 3.04", "H 3.41 0.94 4.12", "H 3.92 1.76 2.63", "H 3.19 -1.80 3.04", "H 2.09 -0.91 4.12", "H 1.47 -1.66 2.63"], "nearest_atoms_of_the_slab": ["W 0.00 0.00 0.00", "W 1.85 2.61 0.00", "W 2.82 -0.03 0.07", "W 4.61 2.59 -0.07", "W 0.94 -2.60 -0.07", "W -0.91 2.61 -0.03", "W 3.68 -2.59 -0.05", "W 5.52 0.01 -0.05", "W -2.73 0.02 -0.05", "W 0.92 5.18 -0.05", "W -1.80 -2.57 -0.06", "W 3.67 5.17 -0.06"]}, "notes_on_the_results": {"doubts": ["The RPA's value includes a correction of +0.20 eV for its mesh, which may be too coarse."]}, "run_times": ["the RPA on PBEsol's orbitals, in the DFT code, 2 runs (64 to 77 atoms): 236 to 248 s each on one H200.", "the RPA on PBEsol's orbitals, for the free adsorbate, in the DFT code (13 atoms): 30 s on one H200."]}